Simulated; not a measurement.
{"material": "amorphous Si₃N₄ on 4H-SiC", "family": "amorphous insulators on GaN and silicon carbide", "design": {"channel": "4H-SiC", "host": "Si", "guest": "Si", "share": 0.4, "nitrogen": 1}, "what": "one cell of amorphous Si₃N₄", "formula": "N76Si57", "method": "Quenched from the melt with the learned potential PET-MAD, which also gave the vibrations, and relaxed with its cell in r²SCAN (our DFT code). The gap with vibrations is from one snapshot, so its difference from the gap at rest is noisy. A gap is at Γ. It passes over one filled level for every 20 anions, and up to as many empty ones that are spread over fewer than ten atoms. The optical permittivity is from r²SCAN in VASP.", "check_against_measurements": {"summary": "Barriers for holes were compared with 18 photoemission values from three groups, mostly of simple oxides on GaN. A change of insulator within one group's values was 0.63 eV off, against 1.03 eV for predicting no change, but among the metal oxides alone it was hardly better than predicting no change. Barriers for electrons failed the same check (1.6 eV off, no better than no change), and oxynitrides, the interface's own dipole and the other properties are unchecked.", "properties": {"barrier for holes": {"bar": "missed, with an error in a change of 0.63 eV, where 0.5 was allowed and predicting no change gives 1.03", "least_change_taken_as_resolved": "0.65 eV"}}, "failed": {"barrier for electrons": "an error in a change of 1.63 eV, against a bar of 0.50 and 1.60 for predicting no change"}}, "known_limit": "Against 12 measured cases on GaN and SiC, ten of this method's conduction edges were within about 0.8 eV, as often high as low. MgO's was about 3 eV too low, and that of an oxide of Al and Ti 1.5 eV too high. So a change in the barrier for electrons between insulators was no better than predicting none.", "caveats": ["By our own rule, a cell is partly crystallised if its cations' strongest Bragg peak is over half a perfect crystal's. Glassy ones have 0.15 to 0.4 of it, and some lie between.", "The hybrid's gaps of these glasses can miss those of real films by about 2 eV either way. Silica's is 9.9 eV against a measured 8.9 (Afanas'ev and Stesmans, 2000), and MgO's barriers on GaN are 2.3 eV for holes and 0.1 for electrons, against a measured 1.2 and 2.8 (Supardan and colleagues, 2019)."], "quench_ps": 13.8, "partly_crystallised": false, "density_g_cm3": 2.719, "optical_permittivity_zz": 3.851, "gap_ev": {"r2scan": 3.299, "hse06": 4.178, "dielectric_dependent_pbe0": 5.018, "dielectric_dependent_pbe0_with_vibrations": 4.999}, "cations": {"Si": {"anions_around": 3.912, "median_bond_angstrom": 1.738}}, "largest_force_left_ev_angstrom": 0.02, "structure_from_learned_potential": {"lattice_angstrom": [[11.775, 0.0, 0.0], [0.0, 11.775, 0.0], [0.0, 0.0, 11.775]], "sites_fractional": [["Si", 0.8891, 0.3145, 0.2166], ["N", 0.2358, 0.6586, 0.6452], ["Si", 0.7828, 0.3059, 0.6209], ["Si", 0.871, 0.6481, 0.2183], ["N", 0.0824, 0.1477, 0.4217], ["Si", 0.8152, 0.4962, 0.7948], ["Si", 0.1814, 0.7783, 0.6939], ["N", 0.285, 0.2944, 0.4614], ["N", 0.0769, 0.7499, 0.4409], ["N", 0.8831, 0.859, 0.5685], ["N", 0.9121, 0.0198, 0.97], ["Si", 0.273, 0.8532, 0.2731], ["Si", 0.2365, 0.6803, 0.1356], ["N", 0.6777, 0.9698, 0.9497], ["N", 0.0671, 0.3785, 0.9448], ["N", 0.9265, 0.5856, 0.1018], ["Si", 0.6851, 0.7281, 0.092], ["Si", 0.0521, 0.4936, 0.8595], ["N", 0.5264, 0.7332, 0.3269], ["N", 0.9243, 0.6079, 0.5226], ["N", 0.2114, 0.8325, 0.8308], ["Si", 0.0343, 0.5184, 0.1734], ["Si", 0.4327, 0.3461, 0.0338], ["N", 0.1587, 0.5078, 0.4343], ["N", 0.0226, 0.0069, 0.7029], ["Si", 0.0445, 0.749, 0.2918], ["Si", 0.5187, 0.0718, 0.2737], ["Si", 0.5774, 0.0508, 0.4649], ["N", 0.8726, 0.3887, 0.7056], ["Si", 0.3265, 0.2451, 0.226], ["Si", 0.1528, 0.0799, 0.3223], ["Si", 0.6116, 0.3903, 0.9423], ["Si", 0.2968, 0.5592, 0.9335], ["N", 0.4325, 0.1928, 0.3058], ["Si", 0.1225, 0.2605, 0.8742], ["N", 0.8744, 0.2229, 0.3364], ["N", 0.6842, 0.995, 0.5559], ["N", 0.2036, 0.8937, 0.6002], ["N", 0.1627, 0.5895, 0.8686], ["N", 0.3537, 0.6253, 0.2062], ["Si", 0.5324, 0.2551, 0.6155], ["N", 0.8098, 0.0733, 0.767], ["N", 0.7681, 0.6136, 0.7109], ["N", 0.2583, 0.2702, 0.8281], ["N", 0.5475, 0.7108, 0.0793], ["N", 0.6652, 0.2256, 0.6649], ["N", 0.7686, 0.7023, 0.9629], ["N", 0.7434, 0.416, 0.5339], ["Si", 0.9437, 0.8801, 0.7044], ["Si", 0.5781, 0.8746, 0.6575], ["N", 0.0226, 0.7513, 0.9702], ["N", 0.7192, 0.8647, 0.154], ["Si", 0.6879, 0.0799, 0.6877], ["Si", 0.572, 0.9204, 0.8622], ["Si", 0.4332, 0.2515, 0.4407], ["N", 0.3786, 0.8495, 0.176], ["Si", 0.4642, 0.8278, 0.423], ["Si", 0.971, 0.7437, 0.5554], ["Si", 0.621, 0.449, 0.4474], ["N", 0.995, 0.5983, 0.2976], ["N", 0.2845, 0.0046, 0.0229], ["Si", 0.0426, 0.2986, 0.0641], ["N", 0.7595, 0.0895, 0.1548], ["Si", 0.8699, 0.1072, 0.0644], ["N", 0.2136, 0.1469, 0.2145], ["N", 0.4871, 0.145, 0.5286], ["Si", 0.415, 0.9447, 0.0701], ["Si", 0.9366, 0.1263, 0.711], ["N", 0.6403, 0.1183, 0.3467], ["N", 0.028, 0.2293, 0.7641], ["N", 0.616, 0.7998, 0.7815], ["Si", 0.779, 0.5632, 0.5651], ["Si", 0.8131, 0.9736, 0.882], ["N", 0.1011, 0.4526, 0.7245], ["Si", 0.1651, 0.2293, 0.5159], ["Si", 0.1504, 0.7327, 0.9227], ["N", 0.4838, 0.3385, 0.8993], ["N", 0.2982, 0.3864, 0.2615], ["N", 0.5042, 0.8207, 0.5576], ["N", 0.4946, 0.9679, 0.3766], ["N", 0.0267, 0.3756, 0.1924], ["N", 0.3555, 0.2347, 0.0854], ["Si", 0.6605, 0.6889, 0.3573], ["Si", 0.3012, 0.9416, 0.883], ["N", 0.5269, 0.0248, 0.1336], ["Si", 0.3764, 0.3565, 0.8041], ["N", 0.2768, 0.0371, 0.7775], ["Si", 0.6677, 0.9865, 0.0962], ["Si", 0.648, 0.4142, 0.2042], ["N", 0.7837, 0.4004, 0.2006], ["Si", 0.7777, 0.111, 0.303], ["Si", 0.2998, 0.4976, 0.1688], ["N", 0.7288, 0.6501, 0.2242], ["N", 0.8366, 0.9877, 0.3554], ["Si", 0.0431, 0.5834, 0.4369], ["N", 0.5723, 0.4442, 0.3139], ["N", 0.8413, 0.8516, 0.8029], ["Si", 0.7452, 0.7341, 0.8115], ["Si", 0.9558, 0.2188, 0.4607], ["N", 0.1628, 0.7759, 0.2148], ["Si", 0.0121, 0.3512, 0.675], ["Si", 0.2425, 0.1352, 0.0644], ["Si", 0.7858, 0.9147, 0.478], ["N", 0.6708, 0.594, 0.4677], ["N", 0.7128, 0.438, 0.8714], ["N", 0.0471, 0.3155, 0.5351], ["N", 0.9189, 0.7892, 0.2414], ["Si", 0.216, 0.5492, 0.7273], ["N", 0.9254, 0.555, 0.8701], ["N", 0.4156, 0.2635, 0.6987], ["Si", 0.9145, 0.6599, 0.9745], ["N", 0.5727, 0.0029, 0.7388], ["N", 0.1848, 0.9484, 0.3497], ["N", 0.5715, 0.3787, 0.0831], ["N", 0.3382, 0.4969, 0.8005], ["N", 0.2767, 0.6962, 0.9987], ["Si", 0.242, 0.4118, 0.3911], ["N", 0.3195, 0.8, 0.4013], ["N", 0.3433, 0.462, 0.0347], ["N", 0.1255, 0.189, 0.0037], ["Si", 0.3036, 0.1727, 0.7283], ["N", 0.1669, 0.5513, 0.1418], ["N", 0.7378, 0.8076, 0.3935], ["Si", 0.1698, 0.0146, 0.6739], ["N", 0.4428, 0.9126, 0.9277], ["Si", 0.201, 0.8469, 0.4669], ["N", 0.5181, 0.3559, 0.5084], ["N", 0.0335, 0.7671, 0.6843], ["Si", 0.4662, 0.7197, 0.1933], ["Si", 0.8014, 0.8672, 0.2744], ["N", 0.9193, 0.2325, 0.0964], ["N", 0.8753, 0.1874, 0.5814], ["N", 0.2119, 0.1429, 0.6168]]}, "structure_after_r2scan": {"lattice_angstrom": [[11.682, -0.146, -0.012], [-0.146, 11.788, -0.078], [-0.012, -0.078, 11.823]], "sites_fractional": [["Si", 0.8898, 0.3141, 0.2185], ["N", 0.2359, 0.6607, 0.6465], ["Si", 0.7839, 0.3049, 0.6188], ["Si", 0.867, 0.643, 0.2177], ["N", 0.0821, 0.1446, 0.4223], ["Si", 0.8177, 0.4962, 0.7916], ["Si", 0.1811, 0.7797, 0.6936], ["N", 0.2858, 0.2957, 0.4597], ["N", 0.0764, 0.7494, 0.4407], ["N", 0.881, 0.8566, 0.5677], ["N", 0.9134, 0.0229, 0.9692], ["Si", 0.2728, 0.8527, 0.2741], ["Si", 0.2341, 0.6811, 0.1342], ["N", 0.6784, 0.9683, 0.9506], ["N", 0.0665, 0.3807, 0.9444], ["N", 0.9239, 0.5837, 0.1005], ["Si", 0.6835, 0.7267, 0.0905], ["Si", 0.0537, 0.4947, 0.8596], ["N", 0.5252, 0.7317, 0.3261], ["N", 0.924, 0.6058, 0.5212], ["N", 0.2112, 0.8344, 0.8304], ["Si", 0.0311, 0.518, 0.172], ["Si", 0.4332, 0.3508, 0.0352], ["N", 0.1593, 0.509, 0.431], ["N", 0.0221, 0.0075, 0.7015], ["Si", 0.0426, 0.7474, 0.2919], ["Si", 0.5188, 0.0701, 0.275], ["Si", 0.5759, 0.0492, 0.4665], ["N", 0.8749, 0.3895, 0.703], ["Si", 0.3275, 0.2456, 0.2264], ["Si", 0.1508, 0.0775, 0.3213], ["Si", 0.6143, 0.3942, 0.9433], ["Si", 0.3007, 0.5635, 0.9355], ["N", 0.4308, 0.1893, 0.3063], ["Si", 0.122, 0.2632, 0.8741], ["N", 0.8775, 0.222, 0.3359], ["N", 0.6826, 0.9921, 0.5565], ["N", 0.2056, 0.8949, 0.6006], ["N", 0.1656, 0.5924, 0.8691], ["N", 0.3505, 0.6278, 0.2059], ["Si", 0.5328, 0.2533, 0.6156], ["N", 0.809, 0.0731, 0.7673], ["N", 0.7681, 0.6117, 0.7106], ["N", 0.2582, 0.2747, 0.827], ["N", 0.5442, 0.7117, 0.0771], ["N", 0.666, 0.2234, 0.6634], ["N", 0.7679, 0.7008, 0.9625], ["N", 0.7438, 0.4141, 0.533], ["Si", 0.9427, 0.8793, 0.7035], ["Si", 0.5778, 0.8731, 0.6571], ["N", 0.0261, 0.7514, 0.9757], ["N", 0.7195, 0.8627, 0.1534], ["Si", 0.6867, 0.079, 0.688], ["Si", 0.571, 0.9189, 0.8624], ["Si", 0.433, 0.2486, 0.4407], ["N", 0.3782, 0.8518, 0.1766], ["Si", 0.4638, 0.8254, 0.4224], ["Si", 0.9696, 0.743, 0.5539], ["Si", 0.6209, 0.4456, 0.4478], ["N", 0.9922, 0.5961, 0.2969], ["N", 0.2839, 0.0069, 0.0222], ["Si", 0.0411, 0.3014, 0.0629], ["N", 0.7614, 0.0861, 0.1572], ["Si", 0.8685, 0.1081, 0.064], ["N", 0.2119, 0.146, 0.214], ["N", 0.4842, 0.1424, 0.5293], ["Si", 0.4133, 0.9459, 0.07], ["Si", 0.9364, 0.1257, 0.71], ["N", 0.6414, 0.1182, 0.3498], ["N", 0.0275, 0.2308, 0.7635], ["N", 0.6151, 0.799, 0.7802], ["Si", 0.7791, 0.5614, 0.5643], ["Si", 0.8135, 0.9743, 0.8812], ["N", 0.1042, 0.4532, 0.7257], ["Si", 0.1666, 0.2282, 0.5161], ["Si", 0.1529, 0.7348, 0.924], ["N", 0.4844, 0.3442, 0.9013], ["N", 0.298, 0.3872, 0.2602], ["N", 0.5038, 0.8179, 0.5563], ["N", 0.4944, 0.9652, 0.3759], ["N", 0.0279, 0.3758, 0.1924], ["N", 0.3568, 0.237, 0.0862], ["Si", 0.6579, 0.6854, 0.3571], ["Si", 0.3004, 0.9454, 0.8826], ["N", 0.5283, 0.0246, 0.1342], ["Si", 0.3781, 0.3615, 0.805], ["N", 0.2768, 0.0408, 0.7786], ["Si", 0.6678, 0.983, 0.0969], ["Si", 0.6508, 0.4167, 0.2072], ["N", 0.7876, 0.4032, 0.2108], ["Si", 0.7787, 0.1092, 0.3043], ["Si", 0.2969, 0.4987, 0.1685], ["N", 0.7234, 0.6462, 0.2221], ["N", 0.8361, 0.9869, 0.3564], ["Si", 0.043, 0.5825, 0.4352], ["N", 0.5705, 0.4387, 0.3154], ["N", 0.8412, 0.8516, 0.8032], ["Si", 0.7435, 0.7328, 0.8117], ["Si", 0.9578, 0.2165, 0.4607], ["N", 0.161, 0.7749, 0.215], ["Si", 0.0144, 0.3509, 0.6748], ["Si", 0.2404, 0.1369, 0.0648], ["Si", 0.7848, 0.9129, 0.4776], ["N", 0.6709, 0.5907, 0.4665], ["N", 0.7163, 0.4337, 0.8676], ["N", 0.0499, 0.3142, 0.536], ["N", 0.9166, 0.7853, 0.2427], ["Si", 0.2188, 0.5527, 0.7299], ["N", 0.9281, 0.5575, 0.8677], ["N", 0.4186, 0.2665, 0.7015], ["Si", 0.9154, 0.6599, 0.975], ["N", 0.5714, 0.0005, 0.7397], ["N", 0.1872, 0.9484, 0.3514], ["N", 0.5761, 0.3841, 0.0836], ["N", 0.3415, 0.5016, 0.8023], ["N", 0.2789, 0.7004, 0.9999], ["Si", 0.2428, 0.4126, 0.3903], ["N", 0.3183, 0.7987, 0.4009], ["N", 0.3442, 0.465, 0.0352], ["N", 0.1252, 0.1938, 0.004], ["Si", 0.3042, 0.1761, 0.7293], ["N", 0.1645, 0.5508, 0.1388], ["N", 0.737, 0.805, 0.3923], ["Si", 0.1702, 0.0156, 0.6735], ["N", 0.4409, 0.9137, 0.9278], ["Si", 0.202, 0.8475, 0.4675], ["N", 0.5196, 0.3526, 0.5094], ["N", 0.0322, 0.7679, 0.6824], ["Si", 0.4646, 0.7221, 0.1923], ["Si", 0.8011, 0.8651, 0.2742], ["N", 0.9143, 0.2363, 0.0936], ["N", 0.8752, 0.1858, 0.5805], ["N", 0.2135, 0.1437, 0.6169]]}, "run_times": ["r²SCAN and HSE06 on the channel's crystal in our DFT code (8 atoms): 8 s on 16 vCPUs (Intel Xeon).", "melt, quench and vibrations of the glass with PET-MAD, 6 runs (133 atoms): 1,193 to 2,616 s each on 4 vCPUs (AMD EPYC, Intel Xeon).", "r²SCAN relaxation of the glass in our DFT code, 4 runs (133 atoms): 79 to 290 s each on 16 vCPUs (AMD EPYC, Intel Xeon).", "levels of the glass in our DFT code, once with HSE06 and twice with dielectric-dependent PBE0, 4 runs (133 atoms): 159 to 554 s each on 16 vCPUs (AMD EPYC).", "r²SCAN relaxation of the glass in our DFT code, with no result, 2 runs: 426 to 489 s each on 16 vCPUs (AMD EPYC, Intel Xeon).", "melt and quench of the insulator on the channel with PET-MAD, 10 runs (302 atoms): 826 to 3,247 s each on 16 vCPUs (AMD EPYC, Intel Xeon).", "r²SCAN relaxation of the stack in our DFT code, 10 runs (398 atoms): 139 to 497 s each on 16 vCPUs (AMD EPYC, Intel Xeon)."]}